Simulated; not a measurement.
{"material": "amorphous Si₀.₉Y₀.₁O₁.₉₅ on 4H-SiC", "family": "amorphous insulators on GaN and silicon carbide", "design": {"channel": "4H-SiC", "host": "Si", "guest": "Y", "share": 0.1, "nitrogen": 0}, "what": "one periodic stack of amorphous Si₀.₉Y₀.₁O₁.₉₅ and 4H-SiC(0001), with two interfaces", "formula": "Y4C120H24O82Si152", "method": "Quenched from the melt with the learned potential PET-MAD, and partly relaxed in r²SCAN with the channel's inner planes held. The barriers use this stack's line-up, HSE06 edges for the channel, and dielectric-dependent PBE0 edges for the vibrating glass. The channel is two mirrored halves, whose backs are capped with hydrogen and face each other across a gap.", "check_against_measurements": {"summary": "Barriers for holes were compared with 18 photoemission values from three groups, mostly of simple oxides on GaN. A change of insulator within one group's values was 0.63 eV off, against 1.03 eV for predicting no change, but among the metal oxides alone it was hardly better than predicting no change. Barriers for electrons failed the same check (1.6 eV off, no better than no change), and oxynitrides, the interface's own dipole and the other properties are unchecked.", "properties": {"barrier for holes": {"bar": "missed, with an error in a change of 0.63 eV, where 0.5 was allowed and predicting no change gives 1.03", "least_change_taken_as_resolved": "0.65 eV"}}, "failed": {"barrier for electrons": "an error in a change of 1.63 eV, against a bar of 0.50 and 1.60 for predicting no change"}}, "known_limit": "Against 12 measured cases on GaN and SiC, ten of this method's conduction edges were within about 0.8 eV, as often high as low. MgO's was about 3 eV too low, and that of an oxide of Al and Ti 1.5 eV too high. So a change in the barrier for electrons between insulators was no better than predicting none.", "caveats": ["By our own rule, a cell is partly crystallised if its cations' strongest Bragg peak is over half a perfect crystal's. Glassy ones have 0.15 to 0.4 of it, and some lie between.", "The hybrid's gaps of these glasses can miss those of real films by about 2 eV either way. Silica's is 9.9 eV against a measured 8.9 (Afanas'ev and Stesmans, 2000), and MgO's barriers on GaN are 2.3 eV for holes and 0.1 for electrons, against a measured 1.2 and 2.8 (Supardan and colleagues, 2019)."], "against_photoemission": "This very pair wasn't compared. In the check's SiO₂ on 4H-SiC, the insulator's conduction edge over the channel's valence edge is 0.13 eV above one group's measured value, and the barrier for holes is 0.88 eV above one group's measured value. This design may miss by another amount.", "quench_ps": 13.8, "partly_crystallised": false, "strongest_bragg_peak_of_the_cations": 0.257, "barriers_ev": {"electrons": 2.889, "holes": 2.833}, "r2scan_gap_at_one_k_point_ev": 2.579, "largest_force_left_ev_angstrom": 0.063, "structure_from_learned_potential": {"lattice_angstrom": [[9.228, 5.328, 0.0], [-9.228, 5.328, 0.0], [0.0, 0.0, 47.029]], "sites_fractional": [["Si", 0.0034, 0.5021, 0.5825], ["Si", 0.1728, 0.8365, 0.5812], ["Si", 0.003, 0.0032, 0.5842], ["Si", 0.1779, 0.3331, 0.5847], ["Si", 0.3352, 0.6698, 0.5818], ["Si", 0.3429, 0.1662, 0.5819], ["Si", 0.5025, 0.5066, 0.5817], ["Si", 0.67, 0.835, 0.5843], ["Si", 0.5006, 0.998, 0.5811], ["Si", 0.6664, 0.3414, 0.5811], ["Si", 0.8401, 0.6668, 0.5831], ["Si", 0.8268, 0.1655, 0.5858], ["C", 0.1677, 0.6671, 0.5685], ["C", 0.3366, 0.0003, 0.5675], ["C", 0.1723, 0.1662, 0.5704], ["C", 0.334, 0.5026, 0.5693], ["C", 0.504, 0.8331, 0.5687], ["C", 0.5, 0.3381, 0.5681], ["C", 0.6736, 0.6692, 0.5702], ["C", 0.835, 0.0042, 0.5707], ["C", 0.6661, 0.1703, 0.5701], ["C", 0.8374, 0.5019, 0.5689], ["C", 0.003, 0.8351, 0.5702], ["C", 0.0031, 0.3312, 0.5729], ["Si", 0.1667, 0.6666, 0.5288], ["Si", 0.3337, 1.0, 0.5283], ["Si", 0.1675, 0.1666, 0.5297], ["Si", 0.3329, 0.5002, 0.5291], ["Si", 0.5009, 0.8331, 0.529], ["Si", 0.4995, 0.334, 0.5286], ["Si", 0.6683, 0.6674, 0.5295], ["Si", 0.8334, 0.0012, 0.5301], ["Si", 0.6667, 0.167, 0.5294], ["Si", 0.834, 0.5008, 0.5288], ["Si", 0.0001, 0.8336, 0.5295], ["Si", 0.0006, 0.3322, 0.5304], ["C", 0.1667, 0.5, 0.5159], ["C", 0.3333, 0.8333, 0.5159], ["C", 0.1667, 1.0, 0.5159], ["C", 0.3333, 0.3333, 0.5159], ["C", 0.5, 0.6667, 0.5159], ["C", 0.5, 0.1667, 0.5159], ["C", 0.6667, 0.5, 0.5159], ["C", 0.8333, 0.8333, 0.5159], ["C", 0.6667, 1.0, 0.5159], ["C", 0.8333, 0.3333, 0.5159], ["C", 0.0, 0.6667, 0.5159], ["C", 0.0, 0.1667, 0.5159], ["Si", 0.1667, 0.5, 0.4756], ["Si", 0.3333, 0.8333, 0.4756], ["Si", 0.1667, 1.0, 0.4756], ["Si", 0.3333, 0.3333, 0.4756], ["Si", 0.5, 0.6667, 0.4756], ["Si", 0.5, 0.1667, 0.4756], ["Si", 0.6667, 0.5, 0.4756], ["Si", 0.8333, 0.8333, 0.4756], ["Si", 0.6667, 1.0, 0.4756], ["Si", 0.8333, 0.3333, 0.4756], ["Si", 0.0, 0.6667, 0.4756], ["Si", 0.0, 0.1667, 0.4756], ["C", 0.1667, 0.6667, 0.4622], ["C", 0.3333, 0.0, 0.4622], ["C", 0.1667, 0.1667, 0.4622], ["C", 0.3333, 0.5, 0.4622], ["C", 0.5, 0.8333, 0.4622], ["C", 0.5, 0.3333, 0.4622], ["C", 0.6667, 0.6667, 0.4622], ["C", 0.8333, 0.0, 0.4622], ["C", 0.6667, 0.1667, 0.4622], ["C", 0.8333, 0.5, 0.4622], ["C", 0.0, 0.8333, 0.4622], ["C", 0.0, 0.3333, 0.4622], ["Si", 0.1667, 0.6667, 0.4221], ["Si", 0.3333, 0.0, 0.4221], ["Si", 0.1667, 0.1667, 0.4221], ["Si", 0.3333, 0.5, 0.4221], ["Si", 0.5, 0.8333, 0.4221], ["Si", 0.5, 0.3333, 0.4221], ["Si", 0.6667, 0.6667, 0.4221], ["Si", 0.8333, 0.0, 0.4221], ["Si", 0.6667, 0.1667, 0.4221], ["Si", 0.8333, 0.5, 0.4221], ["Si", 0.0, 0.8333, 0.4221], ["Si", 0.0, 0.3333, 0.4221], ["C", 1.0, 0.5, 0.4088], ["C", 0.1667, 0.8333, 0.4088], ["C", 0.0, 0.0, 0.4088], ["C", 0.1667, 0.3333, 0.4088], ["C", 0.3333, 0.6667, 0.4088], ["C", 0.3333, 0.1667, 0.4088], ["C", 0.5, 0.5, 0.4088], ["C", 0.6667, 0.8333, 0.4088], ["C", 0.5, 1.0, 0.4088], ["C", 0.6667, 0.3333, 0.4088], ["C", 0.8333, 0.6667, 0.4088], ["C", 0.8333, 0.1667, 0.4088], ["Si", 1.0, 0.5, 0.3686], ["Si", 0.1667, 0.8333, 0.3686], ["Si", 0.0, 0.0, 0.3686], ["Si", 0.1667, 0.3333, 0.3686], ["Si", 0.3333, 0.6667, 0.3686], ["Si", 0.3333, 0.1667, 0.3686], ["Si", 0.5, 0.5, 0.3686], ["Si", 0.6667, 0.8333, 0.3686], ["Si", 0.5, 1.0, 0.3686], ["Si", 0.6667, 0.3333, 0.3686], ["Si", 0.8333, 0.6667, 0.3686], ["Si", 0.8333, 0.1667, 0.3686], ["C", 0.1667, 0.6667, 0.3551], ["C", 0.3333, 0.0, 0.3551], ["C", 0.1667, 0.1667, 0.3551], ["C", 0.3333, 0.5, 0.3551], ["C", 0.5, 0.8333, 0.3551], ["C", 0.5, 0.3333, 0.3551], ["C", 0.6667, 0.6667, 0.3551], ["C", 0.8333, 0.0, 0.3551], ["C", 0.6667, 0.1667, 0.3551], ["C", 0.8333, 0.5, 0.3551], ["C", 0.0, 0.8333, 0.3551], ["C", 0.0, 0.3333, 0.3551], ["H", 0.1667, 0.6667, 0.3324], ["H", 0.3333, 0.0, 0.3324], ["H", 0.1667, 0.1667, 0.3324], ["H", 0.3333, 0.5, 0.3324], ["H", 0.5, 0.8333, 0.3324], ["H", 0.5, 0.3333, 0.3324], ["H", 0.6667, 0.6667, 0.3324], ["H", 0.8333, 0.0, 0.3324], ["H", 0.6667, 0.1667, 0.3324], ["H", 0.8333, 0.5, 0.3324], ["H", 0.0, 0.8333, 0.3324], ["H", 0.0, 0.3333, 0.3324], ["Si", 0.9934, 0.5029, 0.0008], ["Si", 0.1625, 0.835, 0.0005], ["Si", 0.9993, 0.0033, 0.0009], ["Si", 0.1685, 0.3415, 0.0002], ["Si", 0.3253, 0.667, 0.0002], ["Si", 0.3291, 0.1634, 0.0001], ["Si", 0.4955, 0.4945, 0.9987], ["Si", 0.6625, 0.835, 0.9994], ["Si", 0.4995, 0.0011, 0.0006], ["Si", 0.6673, 0.3364, 0.0006], ["Si", 0.8311, 0.6673, 0.0012], ["Si", 0.8307, 0.1661, 0.9994], ["C", 0.161, 0.6679, 0.0137], ["C", 0.3322, 0.9991, 0.0136], ["C", 0.166, 0.1716, 0.0134], ["C", 0.3345, 0.504, 0.0133], ["C", 0.4957, 0.8323, 0.0132], ["C", 0.4971, 0.3304, 0.0129], ["C", 0.6619, 0.6665, 0.0117], ["C", 0.8311, 0.0005, 0.0131], ["C", 0.6666, 0.1684, 0.0133], ["C", 0.8299, 0.5015, 0.0153], ["C", 0.997, 0.8356, 0.014], ["C", 0.9969, 0.3346, 0.0123], ["Si", 0.1656, 0.6671, 0.0538], ["Si", 0.3334, 0.9998, 0.0537], ["Si", 0.1668, 0.1679, 0.0536], ["Si", 0.3341, 0.5008, 0.0535], ["Si", 0.4991, 0.8328, 0.0535], ["Si", 0.4994, 0.3327, 0.0534], ["Si", 0.6653, 0.6666, 0.053], ["Si", 0.833, 0.0001, 0.0535], ["Si", 0.667, 0.1672, 0.0536], ["Si", 0.8329, 0.5002, 0.0544], ["Si", 0.9995, 0.8336, 0.0539], ["Si", 0.999, 0.3331, 0.0533], ["C", 0.1667, 0.5, 0.0668], ["C", 0.3333, 0.8333, 0.0668], ["C", 0.1667, 1.0, 0.0668], ["C", 0.3333, 0.3333, 0.0668], ["C", 0.5, 0.6667, 0.0668], ["C", 0.5, 0.1667, 0.0668], ["C", 0.6667, 0.5, 0.0668], ["C", 0.8333, 0.8333, 0.0668], ["C", 0.6667, 1.0, 0.0668], ["C", 0.8333, 0.3333, 0.0668], ["C", 0.0, 0.6667, 0.0668], ["C", 0.0, 0.1667, 0.0668], ["Si", 0.1667, 0.5, 0.1071], ["Si", 0.3333, 0.8333, 0.1071], ["Si", 0.1667, 1.0, 0.1071], ["Si", 0.3333, 0.3333, 0.1071], ["Si", 0.5, 0.6667, 0.1071], ["Si", 0.5, 0.1667, 0.1071], ["Si", 0.6667, 0.5, 0.1071], ["Si", 0.8333, 0.8333, 0.1071], ["Si", 0.6667, 1.0, 0.1071], ["Si", 0.8333, 0.3333, 0.1071], ["Si", 0.0, 0.6667, 0.1071], ["Si", 0.0, 0.1667, 0.1071], ["C", 0.1667, 0.6667, 0.1205], ["C", 0.3333, 0.0, 0.1205], ["C", 0.1667, 0.1667, 0.1205], ["C", 0.3333, 0.5, 0.1205], ["C", 0.5, 0.8333, 0.1205], ["C", 0.5, 0.3333, 0.1205], ["C", 0.6667, 0.6667, 0.1205], ["C", 0.8333, 0.0, 0.1205], ["C", 0.6667, 0.1667, 0.1205], ["C", 0.8333, 0.5, 0.1205], ["C", 0.0, 0.8333, 0.1205], ["C", 0.0, 0.3333, 0.1205], ["Si", 0.1667, 0.6667, 0.1606], ["Si", 0.3333, 0.0, 0.1606], ["Si", 0.1667, 0.1667, 0.1606], ["Si", 0.3333, 0.5, 0.1606], ["Si", 0.5, 0.8333, 0.1606], ["Si", 0.5, 0.3333, 0.1606], ["Si", 0.6667, 0.6667, 0.1606], ["Si", 0.8333, 0.0, 0.1606], ["Si", 0.6667, 0.1667, 0.1606], ["Si", 0.8333, 0.5, 0.1606], ["Si", 0.0, 0.8333, 0.1606], ["Si", 0.0, 0.3333, 0.1606], ["C", 1.0, 0.5, 0.1739], ["C", 0.1667, 0.8333, 0.1739], ["C", 0.0, 0.0, 0.1739], ["C", 0.1667, 0.3333, 0.1739], ["C", 0.3333, 0.6667, 0.1739], ["C", 0.3333, 0.1667, 0.1739], ["C", 0.5, 0.5, 0.1739], ["C", 0.6667, 0.8333, 0.1739], ["C", 0.5, 1.0, 0.1739], ["C", 0.6667, 0.3333, 0.1739], ["C", 0.8333, 0.6667, 0.1739], ["C", 0.8333, 0.1667, 0.1739], ["Si", 1.0, 0.5, 0.2142], ["Si", 0.1667, 0.8333, 0.2142], ["Si", 0.0, 0.0, 0.2142], ["Si", 0.1667, 0.3333, 0.2142], ["Si", 0.3333, 0.6667, 0.2142], ["Si", 0.3333, 0.1667, 0.2142], ["Si", 0.5, 0.5, 0.2142], ["Si", 0.6667, 0.8333, 0.2142], ["Si", 0.5, 1.0, 0.2142], ["Si", 0.6667, 0.3333, 0.2142], ["Si", 0.8333, 0.6667, 0.2142], ["Si", 0.8333, 0.1667, 0.2142], ["C", 0.1667, 0.6667, 0.2276], ["C", 0.3333, 0.0, 0.2276], ["C", 0.1667, 0.1667, 0.2276], ["C", 0.3333, 0.5, 0.2276], ["C", 0.5, 0.8333, 0.2276], ["C", 0.5, 0.3333, 0.2276], ["C", 0.6667, 0.6667, 0.2276], ["C", 0.8333, 0.0, 0.2276], ["C", 0.6667, 0.1667, 0.2276], ["C", 0.8333, 0.5, 0.2276], ["C", 0.0, 0.8333, 0.2276], ["C", 0.0, 0.3333, 0.2276], ["H", 0.1667, 0.6667, 0.2503], ["H", 0.3333, 0.0, 0.2503], ["H", 0.1667, 0.1667, 0.2503], ["H", 0.3333, 0.5, 0.2503], ["H", 0.5, 0.8333, 0.2503], ["H", 0.5, 0.3333, 0.2503], ["H", 0.6667, 0.6667, 0.2503], ["H", 0.8333, 0.0, 0.2503], ["H", 0.6667, 0.1667, 0.2503], ["H", 0.8333, 0.5, 0.2503], ["H", 0.0, 0.8333, 0.2503], ["H", 0.0, 0.3333, 0.2503], ["O", 0.5422, 0.4258, 0.9112], ["O", 0.9337, 0.8414, 0.6857], ["O", 0.8981, 0.2723, 0.7251], ["Si", 0.3391, 0.0187, 0.7304], ["Si", 0.3316, 0.2183, 0.8307], ["Si", 0.3741, 0.2605, 0.7684], ["O", 0.0032, 0.1041, 0.8268], ["O", 0.3964, 0.5732, 0.7128], ["Si", 0.5332, 0.7309, 0.72], ["O", 0.218, 0.3344, 0.619], ["O", 0.3173, 0.0893, 0.8498], ["O", 0.5469, 0.3151, 0.7709], ["Si", 0.8767, 0.2195, 0.7579], ["Si", 0.6634, 0.4632, 0.8363], ["O", 0.798, 0.8749, 0.7961], ["O", 0.291, 0.6558, 0.9661], ["O", 0.483, 0.9746, 0.6157], ["Si", 0.8365, 0.9831, 0.8233], ["O", 0.137, 0.9987, 0.9189], ["O", 0.3039, 0.1342, 0.9659], ["O", 0.2781, 0.2919, 0.9226], ["O", 0.2446, 0.2856, 0.8481], ["O", 0.6789, 0.7799, 0.7007], ["O", 0.6631, 0.8605, 0.9646], ["Si", 0.5218, 0.2688, 0.6362], ["O", 0.9065, 0.0547, 0.7014], ["O", 0.1039, 0.4485, 0.9222], ["Si", 0.2361, 0.5224, 0.9434], ["Si", 0.2009, 0.4166, 0.7706], ["Si", 0.0156, 0.6006, 0.6881], ["O", 0.6586, 0.37, 0.6152], ["O", 0.0024, 0.9992, 0.6184], ["O", 0.1485, 0.5643, 0.69], ["O", 0.7867, 0.2901, 0.7718], ["O", 0.1784, 0.3709, 0.9658], ["O", 0.8149, 0.1433, 0.9636], ["Si", 0.83, 0.5077, 0.9529], ["Si", 0.3382, 0.8356, 0.6292], ["Si", 0.3654, 0.4212, 0.6386], ["O", 0.325, 0.152, 0.7405], ["O", 0.6913, 0.3596, 0.966], ["O", 0.0191, 0.011, 0.9659], ["Si", 0.1502, 0.5245, 0.8228], ["O", 0.7074, 0.4378, 0.8683], ["Si", 0.0734, 0.2407, 0.8493], ["O", 0.4241, 0.8472, 0.8851], ["O", 0.2501, 0.4824, 0.8024], ["O", 0.2627, 0.877, 0.7476], ["O", 0.3897, 0.5661, 0.9276], ["O", 0.6602, 0.0105, 0.9171], ["O", 0.567, 0.1476, 0.8094], ["O", 0.6413, 0.0088, 0.6706], ["O", 0.3292, 0.5059, 0.662], ["Y", 0.8438, 0.8451, 0.645], ["O", 0.0679, 0.7156, 0.6603], ["O", 0.1366, 0.3209, 0.6983], ["O", 0.1913, 0.5302, 0.75], ["Si", 0.5999, 0.0499, 0.8314], ["O", 0.6995, 0.6285, 0.8348], ["O", 0.6056, 0.2068, 0.6553], ["O", 0.469, 0.0945, 0.9092], ["O", 0.8674, 0.4893, 0.6677], ["O", 0.7742, 0.0448, 0.759], ["Y", 0.0424, 0.2216, 0.9242], ["O", 0.4785, 0.8439, 0.7124], ["Si", 0.4124, 0.7597, 0.8558], ["Y", 0.0956, 0.6547, 0.7589], ["Si", 0.6594, 0.0013, 0.951], ["Si", 0.4843, 0.9413, 0.6859], ["O", 0.7906, 0.1577, 0.6205], ["O", 0.1538, 0.8525, 0.966], ["O", 0.3835, 0.1643, 0.6157], ["O", 0.3229, 0.3745, 0.7606], ["O", 0.0751, 0.5904, 0.8031], ["Si", 0.9596, 0.2246, 0.6982], ["Y", 0.3199, 0.1486, 0.8931], ["O", 0.8708, 0.8703, 0.7425], ["O", 0.4953, 0.5193, 0.6163], ["O", 0.751, 0.071, 0.8195], ["O", 0.494, 0.3579, 0.8317], ["Si", 0.943, 0.5922, 0.6396], ["O", 0.7856, 0.8896, 0.8525], ["O", 0.7256, 0.6765, 0.8894], ["O", 0.4435, 0.3395, 0.655], ["O", 0.0178, 0.1878, 0.8811], ["O", 0.1992, 0.8414, 0.6157], ["O", 0.5234, 0.0056, 0.966], ["O", 0.8201, 0.5183, 0.9193], ["O", 0.4771, 0.88, 0.8302], ["Si", 0.8546, 0.8852, 0.7084], ["O", 0.3584, 0.8523, 0.663], ["O", 0.4866, 0.4651, 0.9646], ["O", 0.3304, 0.6885, 0.6167], ["O", 0.8598, 0.6637, 0.6201], ["O", 0.9954, 0.5129, 0.6172], ["Si", 0.541, 0.0144, 0.8938], ["O", 0.5939, 0.7618, 0.7529], ["Si", 0.6621, 0.2937, 0.7905], ["Si", 0.7568, 0.886, 0.7635], ["Si", 0.7323, 0.161, 0.6525], ["O", 0.0465, 0.3718, 0.8397], ["O", 0.6749, 0.8314, 0.6184], ["Si", 0.1565, 0.9946, 0.9518], ["O", 0.2914, 0.1777, 0.7972], ["O", 0.8839, 0.2457, 0.6701], ["O", 0.8299, 0.6493, 0.9666], ["O", 0.9725, 0.5072, 0.9661], ["O", 0.624, 0.0981, 0.8647], ["O", 0.0347, 0.2719, 0.7719], ["O", 0.2521, 0.6373, 0.8476], ["Si", 0.2511, 0.4935, 0.6923], ["Si", 0.679, 0.7218, 0.8596], ["O", 0.5139, 0.6872, 0.8608], ["Si", 0.4254, 0.4366, 0.9317], ["Si", 0.7039, 0.5181, 0.897], ["O", 0.4355, 0.0491, 0.7027], ["O", 0.7478, 0.431, 0.8116], ["O", 0.9803, 0.6281, 0.7193]]}, "structure_after_r2scan": {"lattice_angstrom": [[9.228, 5.328, 0.0], [-9.228, 5.328, 0.0], [0.0, 0.0, 47.029]], "sites_fractional": [["Si", 0.0029, 0.5015, 0.5826], ["Si", 0.1724, 0.8354, 0.5812], ["Si", 0.0037, 0.003, 0.5838], ["Si", 0.1776, 0.3322, 0.5846], ["Si", 0.3348, 0.6686, 0.5816], ["Si", 0.3427, 0.1653, 0.5817], ["Si", 0.5021, 0.5052, 0.5817], ["Si", 0.6704, 0.8337, 0.5841], ["Si", 0.5, 0.9965, 0.581], ["Si", 0.6661, 0.34, 0.5811], ["Si", 0.8401, 0.6661, 0.5833], ["Si", 0.8266, 0.1644, 0.5855], ["C", 0.1672, 0.6659, 0.5684], ["C", 0.3362, 0.9993, 0.5675], ["C", 0.1725, 0.1659, 0.5701], ["C", 0.334, 0.5018, 0.5691], ["C", 0.5043, 0.8323, 0.5686], ["C", 0.5003, 0.3374, 0.5681], ["C", 0.6733, 0.6678, 0.5702], ["C", 0.8352, 0.0035, 0.5705], ["C", 0.6658, 0.1694, 0.5701], ["C", 0.8369, 0.5009, 0.569], ["C", 0.003, 0.8343, 0.5702], ["C", 0.0029, 0.3308, 0.573], ["Si", 0.1666, 0.6663, 0.5288], ["Si", 0.3335, 0.9998, 0.5284], ["Si", 0.1676, 0.1665, 0.5297], ["Si", 0.3329, 0.5001, 0.5292], ["Si", 0.5011, 0.8329, 0.529], ["Si", 0.4995, 0.334, 0.5286], ["Si", 0.6683, 0.667, 0.5296], ["Si", 0.8334, 0.001, 0.5301], ["Si", 0.6664, 0.1668, 0.5294], ["Si", 0.8339, 0.5007, 0.529], ["Si", 0.0002, 0.8333, 0.5295], ["Si", 0.0006, 0.3321, 0.5305], ["C", 0.1667, 0.5, 0.5159], ["C", 0.3333, 0.8333, 0.5159], ["C", 0.1667, 1.0, 0.5159], ["C", 0.3333, 0.3333, 0.5159], ["C", 0.5, 0.6667, 0.5159], ["C", 0.5, 0.1667, 0.5159], ["C", 0.6667, 0.5, 0.5159], ["C", 0.8333, 0.8333, 0.5159], ["C", 0.6667, 1.0, 0.5159], ["C", 0.8333, 0.3333, 0.5159], ["C", 0.0, 0.6667, 0.5159], ["C", 0.0, 0.1667, 0.5159], ["Si", 0.1667, 0.5, 0.4756], ["Si", 0.3333, 0.8333, 0.4756], ["Si", 0.1667, 1.0, 0.4756], ["Si", 0.3333, 0.3333, 0.4756], ["Si", 0.5, 0.6667, 0.4756], ["Si", 0.5, 0.1667, 0.4756], ["Si", 0.6667, 0.5, 0.4756], ["Si", 0.8333, 0.8333, 0.4756], ["Si", 0.6667, 1.0, 0.4756], ["Si", 0.8333, 0.3333, 0.4756], ["Si", 0.0, 0.6667, 0.4756], ["Si", 0.0, 0.1667, 0.4756], ["C", 0.1667, 0.6667, 0.4622], ["C", 0.3333, 0.0, 0.4622], ["C", 0.1667, 0.1667, 0.4622], ["C", 0.3333, 0.5, 0.4622], ["C", 0.5, 0.8333, 0.4622], ["C", 0.5, 0.3333, 0.4622], ["C", 0.6667, 0.6667, 0.4622], ["C", 0.8333, 0.0, 0.4622], ["C", 0.6667, 0.1667, 0.4622], ["C", 0.8333, 0.5, 0.4622], ["C", 0.0, 0.8333, 0.4622], ["C", 0.0, 0.3333, 0.4622], ["Si", 0.1667, 0.6667, 0.4221], ["Si", 0.3333, 0.0, 0.4221], ["Si", 0.1667, 0.1667, 0.4221], ["Si", 0.3333, 0.5, 0.4221], ["Si", 0.5, 0.8333, 0.4221], ["Si", 0.5, 0.3333, 0.4221], ["Si", 0.6667, 0.6667, 0.4221], ["Si", 0.8333, 0.0, 0.4221], ["Si", 0.6667, 0.1667, 0.4221], ["Si", 0.8333, 0.5, 0.4221], ["Si", 0.0, 0.8333, 0.4221], ["Si", 0.0, 0.3333, 0.4221], ["C", 1.0, 0.5, 0.4088], ["C", 0.1667, 0.8333, 0.4088], ["C", 0.0, 0.0, 0.4088], ["C", 0.1667, 0.3333, 0.4088], ["C", 0.3333, 0.6667, 0.4088], ["C", 0.3333, 0.1667, 0.4088], ["C", 0.5, 0.5, 0.4088], ["C", 0.6667, 0.8333, 0.4088], ["C", 0.5, 1.0, 0.4088], ["C", 0.6667, 0.3333, 0.4088], ["C", 0.8333, 0.6667, 0.4088], ["C", 0.8333, 0.1667, 0.4088], ["Si", 1.0, 0.5, 0.3686], ["Si", 0.1667, 0.8333, 0.3686], ["Si", 0.0, 0.0, 0.3686], ["Si", 0.1667, 0.3333, 0.3686], ["Si", 0.3333, 0.6667, 0.3686], ["Si", 0.3333, 0.1667, 0.3686], ["Si", 0.5, 0.5, 0.3686], ["Si", 0.6667, 0.8333, 0.3686], ["Si", 0.5, 1.0, 0.3686], ["Si", 0.6667, 0.3333, 0.3686], ["Si", 0.8333, 0.6667, 0.3686], ["Si", 0.8333, 0.1667, 0.3686], ["C", 0.1667, 0.6667, 0.3551], ["C", 0.3333, 0.0, 0.3551], ["C", 0.1667, 0.1667, 0.3551], ["C", 0.3333, 0.5, 0.3551], ["C", 0.5, 0.8333, 0.3551], ["C", 0.5, 0.3333, 0.3551], ["C", 0.6667, 0.6667, 0.3551], ["C", 0.8333, 0.0, 0.3551], ["C", 0.6667, 0.1667, 0.3551], ["C", 0.8333, 0.5, 0.3551], ["C", 0.0, 0.8333, 0.3551], ["C", 0.0, 0.3333, 0.3551], ["H", 0.1667, 0.6667, 0.3324], ["H", 0.3333, 0.0, 0.3324], ["H", 0.1667, 0.1667, 0.3324], ["H", 0.3333, 0.5, 0.3324], ["H", 0.5, 0.8333, 0.3324], ["H", 0.5, 0.3333, 0.3324], ["H", 0.6667, 0.6667, 0.3324], ["H", 0.8333, 0.0, 0.3324], ["H", 0.6667, 0.1667, 0.3324], ["H", 0.8333, 0.5, 0.3324], ["H", 0.0, 0.8333, 0.3324], ["H", 0.0, 0.3333, 0.3324], ["Si", 0.9938, 0.5009, 0.0007], ["Si", 0.1625, 0.8327, 0.0006], ["Si", 0.9991, 0.0014, 0.0008], ["Si", 0.1682, 0.3388, 0.0003], ["Si", 0.3252, 0.6644, 0.0], ["Si", 0.3286, 0.1612, 0.0], ["Si", 0.4952, 0.4927, 0.9986], ["Si", 0.6623, 0.833, 0.9992], ["Si", 0.499, 0.9993, 0.0004], ["Si", 0.6669, 0.3343, 0.0005], ["Si", 0.8309, 0.6654, 0.0008], ["Si", 0.8302, 0.1641, 0.9994], ["C", 0.1615, 0.6662, 0.0136], ["C", 0.3323, 0.9975, 0.0136], ["C", 0.1657, 0.1696, 0.0134], ["C", 0.3343, 0.502, 0.0133], ["C", 0.4952, 0.8303, 0.013], ["C", 0.4969, 0.3288, 0.0127], ["C", 0.662, 0.6649, 0.0115], ["C", 0.8311, 0.9988, 0.013], ["C", 0.6662, 0.1669, 0.0132], ["C", 0.83, 0.4999, 0.0151], ["C", 0.9965, 0.8336, 0.0138], ["C", 0.9968, 0.3327, 0.0122], ["Si", 0.1656, 0.6668, 0.0536], ["Si", 0.3335, 0.9995, 0.0536], ["Si", 0.1667, 0.1676, 0.0535], ["Si", 0.3341, 0.5006, 0.0534], ["Si", 0.4987, 0.8322, 0.0533], ["Si", 0.4992, 0.3322, 0.0532], ["Si", 0.6653, 0.6663, 0.0529], ["Si", 0.8331, 0.9997, 0.0534], ["Si", 0.6668, 0.167, 0.0534], ["Si", 0.8329, 0.5, 0.0542], ["Si", 0.9992, 0.8331, 0.0537], ["Si", 0.9988, 0.3327, 0.0532], ["C", 0.1667, 0.5, 0.0668], ["C", 0.3333, 0.8333, 0.0668], ["C", 0.1667, 1.0, 0.0668], ["C", 0.3333, 0.3333, 0.0668], ["C", 0.5, 0.6667, 0.0668], ["C", 0.5, 0.1667, 0.0668], ["C", 0.6667, 0.5, 0.0668], ["C", 0.8333, 0.8333, 0.0668], ["C", 0.6667, 1.0, 0.0668], ["C", 0.8333, 0.3333, 0.0668], ["C", 0.0, 0.6667, 0.0668], ["C", 0.0, 0.1667, 0.0668], ["Si", 0.1667, 0.5, 0.1071], ["Si", 0.3333, 0.8333, 0.1071], ["Si", 0.1667, 1.0, 0.1071], ["Si", 0.3333, 0.3333, 0.1071], ["Si", 0.5, 0.6667, 0.1071], ["Si", 0.5, 0.1667, 0.1071], ["Si", 0.6667, 0.5, 0.1071], ["Si", 0.8333, 0.8333, 0.1071], ["Si", 0.6667, 1.0, 0.1071], ["Si", 0.8333, 0.3333, 0.1071], ["Si", 0.0, 0.6667, 0.1071], ["Si", 0.0, 0.1667, 0.1071], ["C", 0.1667, 0.6667, 0.1205], ["C", 0.3333, 0.0, 0.1205], ["C", 0.1667, 0.1667, 0.1205], ["C", 0.3333, 0.5, 0.1205], ["C", 0.5, 0.8333, 0.1205], ["C", 0.5, 0.3333, 0.1205], ["C", 0.6667, 0.6667, 0.1205], ["C", 0.8333, 0.0, 0.1205], ["C", 0.6667, 0.1667, 0.1205], ["C", 0.8333, 0.5, 0.1205], ["C", 0.0, 0.8333, 0.1205], ["C", 0.0, 0.3333, 0.1205], ["Si", 0.1667, 0.6667, 0.1606], ["Si", 0.3333, 0.0, 0.1606], ["Si", 0.1667, 0.1667, 0.1606], ["Si", 0.3333, 0.5, 0.1606], ["Si", 0.5, 0.8333, 0.1606], ["Si", 0.5, 0.3333, 0.1606], ["Si", 0.6667, 0.6667, 0.1606], ["Si", 0.8333, 0.0, 0.1606], ["Si", 0.6667, 0.1667, 0.1606], ["Si", 0.8333, 0.5, 0.1606], ["Si", 0.0, 0.8333, 0.1606], ["Si", 0.0, 0.3333, 0.1606], ["C", 1.0, 0.5, 0.1739], ["C", 0.1667, 0.8333, 0.1739], ["C", 0.0, 0.0, 0.1739], ["C", 0.1667, 0.3333, 0.1739], ["C", 0.3333, 0.6667, 0.1739], ["C", 0.3333, 0.1667, 0.1739], ["C", 0.5, 0.5, 0.1739], ["C", 0.6667, 0.8333, 0.1739], ["C", 0.5, 1.0, 0.1739], ["C", 0.6667, 0.3333, 0.1739], ["C", 0.8333, 0.6667, 0.1739], ["C", 0.8333, 0.1667, 0.1739], ["Si", 1.0, 0.5, 0.2142], ["Si", 0.1667, 0.8333, 0.2142], ["Si", 0.0, 0.0, 0.2142], ["Si", 0.1667, 0.3333, 0.2142], ["Si", 0.3333, 0.6667, 0.2142], ["Si", 0.3333, 0.1667, 0.2142], ["Si", 0.5, 0.5, 0.2142], ["Si", 0.6667, 0.8333, 0.2142], ["Si", 0.5, 1.0, 0.2142], ["Si", 0.6667, 0.3333, 0.2142], ["Si", 0.8333, 0.6667, 0.2142], ["Si", 0.8333, 0.1667, 0.2142], ["C", 0.1667, 0.6667, 0.2276], ["C", 0.3333, 0.0, 0.2276], ["C", 0.1667, 0.1667, 0.2276], ["C", 0.3333, 0.5, 0.2276], ["C", 0.5, 0.8333, 0.2276], ["C", 0.5, 0.3333, 0.2276], ["C", 0.6667, 0.6667, 0.2276], ["C", 0.8333, 0.0, 0.2276], ["C", 0.6667, 0.1667, 0.2276], ["C", 0.8333, 0.5, 0.2276], ["C", 0.0, 0.8333, 0.2276], ["C", 0.0, 0.3333, 0.2276], ["H", 0.1667, 0.6667, 0.2503], ["H", 0.3333, 0.0, 0.2503], ["H", 0.1667, 0.1667, 0.2503], ["H", 0.3333, 0.5, 0.2503], ["H", 0.5, 0.8333, 0.2503], ["H", 0.5, 0.3333, 0.2503], ["H", 0.6667, 0.6667, 0.2503], ["H", 0.8333, 0.0, 0.2503], ["H", 0.6667, 0.1667, 0.2503], ["H", 0.8333, 0.5, 0.2503], ["H", 0.0, 0.8333, 0.2503], ["H", 0.0, 0.3333, 0.2503], ["O", 0.5464, 0.4262, 0.9113], ["O", 0.9268, 0.8202, 0.6855], ["O", 0.8941, 0.2515, 0.7245], ["Si", 0.3384, 0.9966, 0.7313], ["Si", 0.3375, 0.2048, 0.8313], ["Si", 0.3683, 0.2411, 0.769], ["O", 0.0085, 0.0934, 0.8274], ["O", 0.3906, 0.5575, 0.7134], ["Si", 0.5293, 0.7147, 0.7201], ["O", 0.2182, 0.3325, 0.6187], ["O", 0.3328, 0.0792, 0.85], ["O", 0.5425, 0.3025, 0.7714], ["Si", 0.8687, 0.2035, 0.7575], ["Si", 0.6644, 0.4531, 0.8362], ["O", 0.8007, 0.8706, 0.7954], ["O", 0.2912, 0.6497, 0.9657], ["O", 0.4811, 0.9717, 0.6156], ["Si", 0.8408, 0.977, 0.823], ["O", 0.1357, 0.9892, 0.919], ["O", 0.3025, 0.1296, 0.9658], ["O", 0.2801, 0.2857, 0.9224], ["O", 0.2476, 0.2638, 0.8507], ["O", 0.6742, 0.7624, 0.7008], ["O", 0.662, 0.8572, 0.9644], ["Si", 0.521, 0.2658, 0.6363], ["O", 0.901, 0.0371, 0.6972], ["O", 0.1024, 0.4383, 0.9221], ["Si", 0.2348, 0.5154, 0.9433], ["Si", 0.1908, 0.3916, 0.7708], ["Si", 0.0133, 0.5917, 0.6882], ["O", 0.6579, 0.3673, 0.6153], ["O", 0.0048, 0.001, 0.618], ["O", 0.1434, 0.5507, 0.6902], ["O", 0.7833, 0.2812, 0.7704], ["O", 0.1785, 0.3654, 0.9657], ["O", 0.8145, 0.1403, 0.9635], ["Si", 0.8309, 0.504, 0.953], ["Si", 0.337, 0.832, 0.6291], ["Si", 0.3647, 0.4181, 0.6385], ["O", 0.3194, 0.1244, 0.7427], ["O", 0.6916, 0.3565, 0.9658], ["O", 0.0196, 0.0088, 0.9656], ["Si", 0.1531, 0.506, 0.8235], ["O", 0.7048, 0.4267, 0.8684], ["Si", 0.0774, 0.2246, 0.8511], ["O", 0.4285, 0.8379, 0.8843], ["O", 0.2447, 0.4555, 0.8026], ["O", 0.2639, 0.8513, 0.7471], ["O", 0.3868, 0.5587, 0.9268], ["O", 0.6593, 0.0052, 0.9171], ["O", 0.5675, 0.1339, 0.8089], ["O", 0.6404, 0.0019, 0.67], ["O", 0.3277, 0.5015, 0.6622], ["Y", 0.8484, 0.8539, 0.6452], ["O", 0.0722, 0.7092, 0.6608], ["O", 0.1327, 0.3062, 0.697], ["O", 0.1808, 0.5055, 0.7503], ["Si", 0.6052, 0.041, 0.8313], ["O", 0.705, 0.6198, 0.8341], ["O", 0.6029, 0.2009, 0.6552], ["O", 0.4652, 0.0839, 0.9083], ["O", 0.8653, 0.4864, 0.6675], ["O", 0.7587, 0.0298, 0.7585], ["Y", 0.041, 0.2122, 0.9254], ["O", 0.4785, 0.8292, 0.7113], ["Si", 0.4197, 0.7492, 0.8554], ["Y", 0.0899, 0.634, 0.7596], ["Si", 0.6588, 0.9982, 0.9511], ["Si", 0.4843, 0.9305, 0.6857], ["O", 0.7887, 0.1539, 0.6201], ["O", 0.1537, 0.8478, 0.966], ["O", 0.384, 0.1635, 0.6154], ["O", 0.3099, 0.3474, 0.7598], ["O", 0.0738, 0.5666, 0.8037], ["Si", 0.9557, 0.2096, 0.6969], ["Y", 0.314, 0.1374, 0.8929], ["O", 0.8695, 0.8681, 0.7419], ["O", 0.4941, 0.5167, 0.6163], ["O", 0.7597, 0.0694, 0.8195], ["O", 0.4948, 0.3515, 0.8307], ["Si", 0.9439, 0.5924, 0.6398], ["O", 0.7861, 0.8809, 0.8516], ["O", 0.7367, 0.672, 0.8887], ["O", 0.4424, 0.3364, 0.6549], ["O", 0.018, 0.168, 0.8824], ["O", 0.1983, 0.8386, 0.6158], ["O", 0.523, 0.0034, 0.9658], ["O", 0.8231, 0.5111, 0.9191], ["O", 0.4884, 0.8692, 0.8298], ["Si", 0.85, 0.8695, 0.7076], ["O", 0.358, 0.8461, 0.6628], ["O", 0.4857, 0.4631, 0.9645], ["O", 0.3298, 0.6858, 0.6164], ["O", 0.8626, 0.6663, 0.6204], ["O", 0.9946, 0.5131, 0.6172], ["Si", 0.5405, 0.0059, 0.8935], ["O", 0.5906, 0.747, 0.753], ["Si", 0.6598, 0.2812, 0.7903], ["Si", 0.752, 0.8758, 0.7631], ["Si", 0.7297, 0.1556, 0.6521], ["O", 0.0543, 0.3583, 0.8421], ["O", 0.678, 0.8293, 0.6181], ["Si", 0.1559, 0.9893, 0.952], ["O", 0.2892, 0.1621, 0.7984], ["O", 0.8819, 0.2396, 0.6696], ["O", 0.8297, 0.6457, 0.9661], ["O", 0.9738, 0.5047, 0.966], ["O", 0.6271, 0.0896, 0.8645], ["O", 0.0236, 0.2484, 0.7721], ["O", 0.2609, 0.6264, 0.8466], ["Si", 0.2464, 0.4807, 0.6925], ["Si", 0.6849, 0.7131, 0.8591], ["O", 0.5185, 0.6741, 0.8609], ["Si", 0.426, 0.432, 0.9316], ["Si", 0.7072, 0.5118, 0.897], ["O", 0.4368, 0.036, 0.7037], ["O", 0.7469, 0.417, 0.8117], ["O", 0.9795, 0.6163, 0.7198]]}, "definitions": "The barrier for holes is the channel's valence edge less the insulator's, and that for electrons is the insulator's conduction edge less the channel's. By our own rule, the glass's valence edge passes over one filled level for every 20 anions, which in oxides usually puts it 0.2 to 0.7 eV under the highest, and with nitrogen can put it further. Its conduction edge passes over up to as many empty levels that are spread over fewer than ten atoms.", "run_times": ["r²SCAN and HSE06 on the channel's crystal (8 atoms): 8 s on 16 vCPUs (Intel Xeon).", "melt, quench and vibrations of the glass with PET-MAD, 6 runs (115 atoms): 2,351 to 2,452 s each on 4 vCPUs (AMD EPYC).", "r²SCAN relaxation of the glass in the DFT code, 6 runs (115 atoms): 103 to 440 s each on 16 vCPUs (AMD EPYC).", "levels of the glass in the DFT code, once with HSE06 and twice with dielectric-dependent PBE0, 6 runs (115 atoms): 226 to 365 s each on 16 vCPUs (AMD EPYC).", "melt and quench of the insulator on the channel with PET-MAD, 10 runs (286 atoms): 726 to 3,423 s each on 16 vCPUs (AMD EPYC, Intel Xeon).", "r²SCAN relaxation of the stack in the DFT code, 10 runs (382 atoms): 170 to 627 s each on 16 vCPUs (AMD EPYC, Intel Xeon)."]}